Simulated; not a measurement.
{"material": "amorphous SiO₂/largely crystalline HfO₂ with an oxide layer of 50% Ag and 50% V", "family": "dipole layers between amorphous silica and largely crystalline hafnia", "design": {"dopant": "Ag", "codopant": "V", "share": 50}, "added_cations_1e14_per_cm2": {"Ag": 3.63, "V": 3.63}, "method": "Learned potentials made this structure. NEP89 quenched the two films, and PET-MAD relaxed them, and then, with every mass set to 25 u, melted the middle of the stack at 5000 K, held it at 3200 K for 4.5 ps, cooled it to 1400 K in 9 ps and then to 100 K, and relaxed it. r²SCAN at 500 eV (PAW, Γ point, dipole correction) then relaxed it for up to 12 steps, towards 0.12 eV/Å. Atoms tagged 0 stayed where the potentials put them, and those tagged 2 moved as one body. The undoped stacks' and crystalline oxides' values were calculated beforehand in the DFT code, with the same PAW files. A threshold shift is the vacuum step of a blank, which is the same stack with a layer of HfO₂, less this stack's.", "check_against_measurements": "This method missed its check: for six elements, differences between mean shifts were 0.32 V off, where 0.25 was allowed and predicting no change gives 0.44. That supports a large change's direction, and not its size. The other quantities are unchecked. No measured shift was compared for Ag. No measured shift was compared for V.", "limits": "There is no silicon channel, gate metal or fixed charge, and the layer was put at the interface by hand. The potentials have no explicit long-range electrostatics. PET-MAD's energies favour large dipoles more than r²SCAN's do, so it probably exaggerates differences between layers. The slab's free faces can set its gap. The melt's height is fixed by an assumed volume for each oxide, which the added thickness mostly repeats.", "note": "This is one small glass. Its step scatters from glass to glass by 0.6 to 1.2 V, depending on the layer, so only the mean of many is a prediction. A state's shares are as the DFT code divides it among the atoms, and another division would give other shares.", "zero_of_the_shifts": "The blank only adds HfO₂ to HfO₂, which should shift nothing, yet its vacuum step lies 0.26 ± 0.05 V from that of the stack with no layer, for an unknown cause. So the zero of these shifts is unsure by about that much, and those from the blank were mostly more negative than the measured ones.", "threshold_shift_of_all_cells_V": {"mean": -0.588, "standard_error": 0.077, "cells": 123, "mean_from_the_stack_with_no_layer": -0.32}, "r2SCAN": {"vacuum_step_hafnia_less_silica_eV": -1.153, "slab_gap_eV": 0.941, "highest_filled_state_shares": {"O": 0.35, "Si": 0.02, "Hf": 0.0, "V": 0.0, "Ag": 0.63}, "lowest_empty_state_shares": {"O": 0.27, "Si": 0.01, "Hf": 0.02, "V": 0.71, "Ag": 0.0}, "threshold_shift_V": 0.137, "largest_force_left_eV_per_angstrom": 0.089, "dopants": {"Ag": {"effective_coordination_number": 3.25, "oxygen_bond_angstrom": 2.344, "share_of_its_oxygens_on_Si": 0.69, "share_of_its_oxygens_on_Hf": 0.38}, "V": {"effective_coordination_number": 3.83, "oxygen_bond_angstrom": 1.732, "share_of_its_oxygens_on_Si": 0.19, "share_of_its_oxygens_on_Hf": 0.75}}, "Si_O_Si_bridges": 43, "oxygens_on_one_Si": 10, "O_O_bonds": 0}, "structure_from_the_learned_potentials": {"cell_angstrom": [10.5, 10.5, 29.0], "elements": "O Si O O O Si Si Si Si O O Si O O O O Si O O O O O O Si O Si O O O O O Si O O O O Si O O Si O O Si O Si Si O O O Si Si Si Si O Si Si O Si O O O Si Si O O O O O O O O O O Hf O O O Hf Hf Hf O O O Hf O O O O Hf Hf Hf Hf O Hf Hf O O O O O Hf Hf O O O Hf Hf Hf O O O O O O O Hf O O O O O O O Hf O O Hf Hf Hf O O Hf O O O O Hf O O O O O O Hf O O V V O O Ag O V Ag O Ag O Ag V O O O O O", "tags": "10011101111111000001100011010111011110101011100001010001110100000111000122221112212121111111212211222121222122221112111221121212211122112211221211111111111111111111", "positions_angstrom": [[4.462, 8.976, 12.317], [4.524, 10.298, 5.767], [1.972, 4.996, 6.313], [3.384, 0.189, 9.725], [1.514, 3.302, 9.968], [2.023, 0.833, 12.999], [3.104, 3.962, 6.883], [8.452, 4.223, 14.641], [5.452, 8.465, 11.145], [0.904, 8.597, 10.18], [9.519, 9.054, 11.993], [0.648, 9.012, 11.731], [3.215, 1.492, 12.133], [7.442, 2.47, 9.913], [4.598, 0.019, 7.405], [3.506, 0.895, 5.103], [0.924, 6.164, 6.778], [7.426, 4.479, 6.16], [9.435, 8.549, 8.477], [7.118, 3.708, 15.45], [7.049, 8.768, 11.405], [1.912, 10.171, 6.708], [0.801, 6.593, 8.347], [9.848, 1.529, 6.111], [4.351, 9.034, 15.538], [6.874, 4.491, 12.24], [3.828, 8.836, 5.542], [7.964, 0.689, 12.01], [4.62, 3.964, 6.216], [1.072, 1.859, 13.79], [3.287, 5.045, 10.915], [10.4, 7.535, 9.365], [3.237, 8.404, 8.061], [5.587, 0.95, 11.063], [5.384, 4.891, 12.613], [3.498, 6.474, 13.082], [4.043, 1.308, 10.753], [7.57, 10.186, 7.36], [6.876, 2.894, 12.431], [2.565, 8.672, 6.587], [1.132, 0.071, 11.86], [9.697, 3.078, 6.517], [6.972, 1.756, 11.318], [5.184, 6.876, 11.004], [4.3, 5.835, 11.879], [2.15, 1.126, 5.986], [9.974, 0.565, 7.424], [9.91, 5.659, 6.394], [6.497, 2.114, 6.747], [2.99, 3.914, 9.811], [7.138, 0.727, 6.176], [8.278, 9.801, 11.26], [8.919, 4.444, 6.866], [8.658, 4.427, 8.484], [4.135, 9.626, 8.689], [7.352, 4.02, 9.38], [5.287, 9.02, 9.61], [10.352, 1.849, 14.869], [6.092, 4.233, 8.362], [1.361, 8.192, 12.888], [2.488, 2.455, 6.882], [8.942, 10.105, 8.242], [6.124, 3.7, 6.819], [1.508, 7.546, 6.104], [8.492, 1.073, 5.331], [7.254, 4.907, 10.721], [8.68, 10.465, 9.799], [9.641, 6.653, 10.431], [3.309, 4.565, 8.348], [6.03, 0.002, 5.231], [0.724, 1.404, 5.254], [4.088, 2.716, 9.985], [3.612, 2.893, 22.079], [5.362, 4.009, 22.36], [0.115, 5.419, 21.878], [5.355, 5.38, 23.829], [1.331, 6.664, 19.915], [3.901, 3.14, 19.206], [7.066, 5.634, 19.84], [7.115, 1.426, 23.47], [7.113, 0.17, 21.888], [1.674, 9.443, 20.198], [1.861, 0.13, 23.842], [3.59, 10.157, 19.473], [7.109, 8.143, 22.07], [2.62, 10.313, 14.131], [2.588, 7.22, 15.557], [5.973, 7.857, 17.148], [9.036, 9.764, 16.691], [3.17, 8.248, 13.798], [0.248, 4.8, 19.66], [3.502, 6.446, 19.948], [3.6, 5.42, 21.878], [10.118, 0.944, 19.904], [8.866, 4.008, 22.363], [8.859, 5.383, 23.83], [3.662, 5.563, 18.236], [5.37, 4.156, 20.219], [8.867, 0.13, 23.84], [5.362, 0.131, 23.843], [5.36, 9.261, 22.37], [3.984, 7.115, 16.941], [3.609, 0.169, 21.886], [8.67, 7.948, 15.863], [0.114, 2.893, 22.081], [3.606, 6.671, 23.464], [1.863, 4.011, 22.366], [0.061, 8.2, 19.608], [0.114, 0.171, 21.882], [0.108, 8.145, 22.073], [5.366, 2.573, 23.889], [1.855, 7.824, 23.893], [8.35, 1.624, 19.924], [5.356, 9.506, 20.279], [5.493, 6.772, 20.029], [3.614, 1.424, 23.47], [2.549, 3.294, 17.5], [8.849, 4.342, 20.283], [4.548, 10.431, 17.525], [1.865, 2.573, 23.897], [5.36, 7.821, 23.892], [10.218, 8.236, 17.681], [5.069, 1.481, 19.644], [7.107, 6.674, 23.459], [5.254, 3.328, 17.566], [7.105, 5.419, 21.874], [9.028, 6.511, 17.252], [8.86, 9.261, 22.366], [0.114, 1.422, 23.47], [9.756, 0.392, 15.217], [0.34, 2.721, 19.0], [6.754, 0.465, 19.807], [7.116, 2.894, 22.076], [8.856, 7.823, 23.89], [6.996, 9.932, 15.569], [2.204, 4.157, 20.208], [1.858, 9.261, 22.367], [3.608, 8.144, 22.079], [0.391, 2.509, 16.264], [4.245, 1.547, 15.38], [1.859, 5.381, 23.84], [8.864, 2.574, 23.896], [0.044, 5.367, 17.817], [0.108, 6.675, 23.463], [9.114, 9.506, 20.281], [7.98, 5.055, 13.297], [3.5, 0.242, 15.85], [5.984, 9.501, 16.794], [8.758, 6.826, 19.346], [7.306, 10.098, 18.009], [8.763, 7.549, 13.681], [2.092, 0.598, 16.758], [6.097, 4.441, 16.663], [0.884, 5.946, 15.47], [2.557, 1.415, 19.153], [0.139, 4.815, 10.491], [9.252, 5.281, 15.534], [1.004, 1.191, 9.52], [1.41, 2.136, 17.658], [5.103, 5.586, 15.972], [9.28, 2.901, 14.26], [10.212, 0.274, 18.087], [7.239, 5.307, 17.739], [3.45, 8.161, 18.659]]}, "structure_after_r2SCAN": {"cell_angstrom": [10.5, 10.5, 29.0], "elements": "O Si O O O Si Si Si Si O O Si O O O O Si O O O O O O Si O Si O O O O O Si O O O O Si O O Si O O Si O Si Si O O O Si Si Si Si O Si Si O Si O O O Si Si O O O O O O O O O O Hf O O O Hf Hf Hf O O O Hf O O O O Hf Hf Hf Hf O Hf Hf O O O O O Hf Hf O O O Hf Hf Hf O O O O O O O Hf O O O O O O O Hf O O Hf Hf Hf O O Hf O O O O Hf O O O O O O Hf O O V V O O Ag O V Ag O Ag O Ag V O O O O O", "tags": "10011101111111000001100011010111011110101011100001010001110100000111000122221112212121111111212211222121222122221112111221121212211122112211221211111111111111111111", "positions_angstrom": [[4.546, 9.137, 12.243], [4.524, 10.298, 5.767], [1.972, 4.996, 6.313], [3.433, 0.222, 9.714], [1.582, 3.326, 10.045], [2.082, 1.05, 12.857], [3.104, 3.962, 6.883], [8.642, 4.705, 14.458], [5.533, 8.546, 11.108], [0.947, 8.695, 10.102], [9.6, 9.218, 11.923], [0.71, 9.19, 11.63], [3.342, 1.6, 12.044], [7.516, 2.541, 9.932], [4.598, 0.019, 7.405], [3.506, 0.895, 5.103], [0.924, 6.164, 6.778], [7.426, 4.479, 6.16], [9.435, 8.549, 8.477], [7.383, 4.136, 15.349], [7.118, 8.866, 11.376], [1.912, 10.171, 6.708], [0.801, 6.593, 8.347], [9.848, 1.529, 6.111], [4.55, 9.52, 15.399], [6.858, 4.627, 12.192], [3.828, 8.836, 5.542], [8.028, 0.799, 12.023], [4.62, 3.964, 6.216], [1.249, 2.246, 13.524], [3.356, 5.113, 10.898], [10.436, 7.571, 9.368], [3.237, 8.404, 8.061], [5.682, 1.025, 11.018], [5.371, 4.971, 12.641], [3.492, 6.657, 13.035], [4.144, 1.366, 10.672], [7.57, 10.186, 7.36], [6.944, 3.035, 12.426], [2.565, 8.672, 6.587], [1.176, 0.259, 11.752], [9.697, 3.078, 6.517], [7.032, 1.864, 11.34], [5.253, 6.96, 11.043], [4.315, 5.938, 11.888], [2.15, 1.126, 5.986], [9.974, 0.565, 7.424], [9.91, 5.659, 6.394], [6.497, 2.114, 6.747], [3.041, 3.952, 9.827], [7.138, 0.727, 6.176], [8.322, 9.926, 11.241], [8.919, 4.444, 6.866], [8.658, 4.427, 8.484], [4.135, 9.626, 8.689], [7.352, 4.06, 9.37], [5.331, 9.038, 9.563], [10.595, 2.402, 14.649], [6.092, 4.233, 8.362], [1.438, 8.395, 12.795], [2.488, 2.455, 6.882], [8.942, 10.105, 8.242], [6.124, 3.7, 6.819], [1.508, 7.546, 6.104], [8.492, 1.073, 5.331], [7.181, 5.001, 10.656], [8.699, 10.547, 9.77], [9.714, 6.728, 10.488], [3.309, 4.565, 8.348], [6.03, 0.002, 5.231], [0.724, 1.404, 5.254], [4.169, 2.773, 9.91], [3.869, 3.653, 21.811], [5.619, 4.77, 22.092], [0.372, 6.18, 21.61], [5.612, 6.141, 23.561], [1.534, 7.43, 19.583], [4.169, 3.911, 18.973], [7.334, 6.403, 19.576], [7.372, 2.187, 23.202], [7.37, 0.93, 21.62], [1.963, 10.203, 19.919], [2.118, 0.891, 23.574], [3.878, 10.89, 19.18], [7.366, 8.904, 21.803], [2.612, 10.562, 14.054], [2.832, 7.611, 15.48], [6.286, 8.492, 16.96], [9.238, 10.336, 16.465], [3.222, 8.49, 13.676], [0.504, 5.553, 19.395], [3.741, 7.223, 19.723], [3.857, 6.181, 21.61], [10.367, 1.668, 19.644], [9.123, 4.769, 22.095], [9.116, 6.143, 23.562], [3.978, 6.198, 18.094], [5.648, 4.87, 19.968], [9.124, 0.891, 23.572], [5.62, 0.892, 23.575], [5.617, 10.022, 22.102], [4.315, 7.706, 16.743], [3.866, 0.929, 21.618], [8.819, 8.563, 15.615], [0.372, 3.654, 21.813], [3.863, 7.432, 23.196], [2.12, 4.771, 22.099], [0.33, 9.034, 19.223], [0.371, 0.931, 21.614], [0.365, 8.905, 21.806], [5.623, 3.334, 23.622], [2.112, 8.584, 23.625], [8.608, 2.352, 19.624], [5.612, 10.237, 20.009], [5.74, 7.5, 19.801], [3.871, 2.184, 23.202], [2.793, 4.059, 17.215], [9.114, 5.103, 20.02], [4.79, 11.122, 17.237], [2.122, 3.333, 23.629], [5.617, 8.581, 23.624], [10.511, 8.824, 17.302], [5.326, 2.191, 19.36], [7.364, 7.434, 23.191], [5.452, 3.955, 17.32], [7.362, 6.18, 21.606], [9.27, 7.126, 16.937], [9.117, 10.022, 22.098], [0.371, 2.182, 23.202], [9.952, 0.992, 15.056], [0.589, 3.401, 18.694], [7.021, 1.178, 19.517], [7.373, 3.655, 21.808], [9.113, 8.584, 23.623], [7.171, 10.557, 15.29], [2.42, 4.885, 19.959], [2.115, 10.022, 22.099], [3.865, 8.904, 21.812], [0.714, 3.141, 15.966], [4.382, 1.934, 14.906], [2.116, 6.142, 23.572], [9.121, 3.334, 23.629], [0.296, 5.99, 17.522], [0.365, 7.436, 23.196], [9.343, 10.217, 20.035], [7.982, 5.36, 13.116], [3.664, 0.719, 15.597], [6.188, 10.117, 16.513], [8.978, 7.564, 18.995], [7.534, 10.788, 17.726], [8.842, 7.689, 13.486], [2.344, 1.248, 16.56], [6.37, 5.024, 16.45], [1.458, 5.831, 15.496], [2.833, 2.171, 18.863], [0.194, 4.864, 10.558], [9.406, 5.868, 15.24], [1.03, 1.29, 9.382], [1.732, 2.834, 17.42], [5.439, 6.209, 15.725], [9.541, 3.453, 14.02], [10.485, 0.738, 17.95], [7.488, 5.899, 17.516], [3.732, 8.85, 18.407]]}, "run_times": ["melt and quench of 2 cells with the learned potential PET-MAD, 64 runs (164 atoms): 2,254 to 5,257 s each on 4 vCPUs (AMD EPYC, Intel Xeon).", "r²SCAN relaxation, 126 runs (164 atoms): 85 to 1,202 s each on 16 vCPUs (AMD EPYC, Intel Xeon).", "HSE06 single point, 4 runs (164 atoms): 884 to 1,703 s each on 16 vCPUs (Intel Xeon)."]}